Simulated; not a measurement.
{"fragment": "H", "formula": "H", "covered_by": "H*, 20 in the cell, or 11.2 a nm²", "face": "Rh(211)", "about": "Part of a network of reactions for the thermal atomic layer deposition of Rh on itself. The slab was cut from the crystal at rev-vdW-DF2's lattice (a = 3.811 Å), and is 8.4 Å thick, with its lowest 50% of atoms held. It has (111) terraces three atoms wide, between (100) steps. In rev-vdW-DF2's tests of this slab with Cl, CO and an adatom, a finer k-mesh than the energies' moved an energy of adsorption by up to 0.02 eV (1.3%), a wider cell (where the site was the same) by 0.006 eV (0.4%), and more held layers by 0.03 eV (1.7%), where the percentages are of those energies' mean size. The clean slab has no moment in rev-vdW-DF2, but r²SCAN+rVV10 has a magnetic state that is 2 meV an atom lower, which isn't used.", "method": "Plane-wave PAW DFT in our DFT code. rev-vdW-DF2 made the structures and vibrations, from starts that learned potentials proposed, and r²SCAN+rVV10, optB88-vdW and RPBE are single points on those structures. optB88-vdW is close kin to rev-vdW-DF2, so their agreement shows little. RPBE has no dispersion, so it binds large fragments too weakly, to the slab and to each other. A star marks what is adsorbed. Energies are electronic, with no zero-point energy unless they say so. PET-MAD ran with D3 dispersion. The slab is Rh120, with its lowest 60 atoms held, in a cell of 1.78 nm² by 22.5 Å, with a dipole correction. Its k-mesh is 2×2 shifted for structures and 2×2 shifted for energies, which are extrapolated from a Gaussian smearing of 0.2 eV. Each energy had a search for lower electronic states. rev-vdW-DF2's also tested for a magnet, and the other methods have spin only where it found one. In a bond or a structure the slab's atoms are marked (s) and the layer's (l), and z is from the slab's highest atom under the layer alone. Atoms count as bonded within 1.22 times the sum of their covalent radii plus 0.1 Å, and hollows of different stacking aren't told apart. Wavenumbers are with the slab held still, so by the reduced mass the stretch of a bond to one of its atoms is too low, by up to about half where that atom is much the lighter. The layer is held still too, so the stretch of a heavy atom's bond to one of its light atoms can be several times too low. The layer's copies are spectators, and whatever the equation names is added to them. Every structure has that same count, which stay whole on the slab but are arranged anew, and its energy is taken against the layer alone, as its own search arranged it, which needn't be the lowest way. What is added can squeeze the spectators into the rest of a small cell, which can cost more than on a wide face at this coverage. Only a metal atom that is added, bare or in a complex, may bond to spectators, and not if one of its ligands is their like. Any other bond to one counts as another species, and so as another step. Whether such a layer would form, or last at a process's temperature, isn't tested here.", "the_layer_alone_in_rev-vdW-DF2": {"copies_by_their_bonds": {"H to 2 Rh": 10, "H to 3 Rh": 10}}, "known_errors": ["Against 9 binding energies of H, O and small molecules on Ru, Rh and Ir, derived from measurements, the mean absolute error was 0.33 eV (29% of the mean size) in rev-vdW-DF2, 0.49 (43%) in r²SCAN+rVV10, 0.33 (29%) in optB88-vdW and 0.29 (25%) in RPBE. In rev-vdW-DF2, all of them were too strong. RPBE's error is mostly that of NH₃ and two alkanes, which it binds too weakly or not at all. In rev-vdW-DF2, 7 differences between them of over 0.2 eV (0.61 on average) were 25% off, and 100% had the right sign. So rev-vdW-DF2 missed our pass mark (0.2 eV and 25%, with differences under 50% off and 85% right in sign). Trends between faces are barely tested. No measured case had a halogen, a precursor or a large ligand, or was on Mo or a compound.", "That check is of clean faces. Among spectators only two values were checked, water's binding among O on Ru and CO's barrier to burning among O on Rh (with 0.44 of a layer, against the measured 0.5), and the mean absolute error was 0.18 eV (20% of the mean size) in rev-vdW-DF2, 0.33 (37%) in r²SCAN+rVV10, 0.18 (21%) in optB88-vdW and 0.27 (30%) in RPBE. These are too few for a pass.", "A lower arrangement may exist. A fragment that is no step's reactant has seldom had such a start.", "Of 161 random states and tops on covered faces, a search twice as long from another seed found one lower by over 0.1 eV for 29 (18%), by 1.12 eV at most, and only a higher one for 25. It found one for 1 of the 2 that had none.", "In 14 random cases with no spin in the narrower cells, VASP's r²SCAN+rVV10 gave the saddles' heights over their two ends within 0.008 eV of this program's on average (1.0% of their mean size), and 0.04 eV at worst."], "search": "The learned potential PET-MAD relaxed 66 starts, and then 32 changes to the lowest. Another learned potential relaxed the lowest again. DFT relaxed 4 of the proposed structures.", "reaction": "0.5 H2(g) → H*", "its_energy_eV": {"covered": {"rev-vdW-DF2": -0.44, "r²SCAN+rVV10": -0.57, "optB88-vdW": -0.4, "RPBE": -0.28, "range": "0.29 eV, 69% of their mean size (0.17 eV without RPBE)", "signs": "agree"}, "clean": {"rev-vdW-DF2": -0.56, "r²SCAN+rVV10": -0.68, "optB88-vdW": -0.52, "RPBE": -0.43}}, "rise_from_the_clean_face_eV": {"rev-vdW-DF2": 0.12, "r²SCAN+rVV10": 0.11, "optB88-vdW": 0.13, "RPBE": 0.15, "range": "0.04 eV, 31% of their mean size (0.02 eV without RPBE)", "signs": "agree"}, "in_rev-vdW-DF2": {"bonded": "H to 2 Rh", "bonded_on_the_clean_face": "H to 2 Rh", "bonds_to_the_slab_Å": {"H1–Rh(s)": [1.72, 1.76]}, "bader_charge_e": -0.09, "work_function_eV": {"the_layer_alone": 5.7, "with_it": 5.69}, "wavenumbers_cm-1": "478 1035 1381", "to_the_nearest_spectators_Å": ["H1–H(l) 2.16", "H1–H(l) 2.16", "H1–H(l) 3.08"], "structure_Å": "H1 0.00 0.00 0.21; Rh(s) 0.48 0.10 -1.48; Rh(s) -1.68 -0.35 0.06; H(l) -1.11 -1.64 1.09; H(l) -1.67 1.06 1.09; H(l) 3.00 0.61 0.48"}, "notes": ["Some of the clean face's values are from a cell of another width."], "run_times": ["a search for a fragment's layers with the learned potential PET-MAD (162 atoms): 3,652 s on 16 vCPUs (AMD EPYC).", "anneals by molecular dynamics, and relaxations with a learned potential, and not DFT (140 atoms): 106 s on one shared H100.", "relaxations with a learned potential, and not DFT, 2 runs (140 to 141 atoms): 1 s each on one shared H100.", "rev-vdW-DF2 relaxation of a slab in our DFT code, 8 runs (140 to 141 atoms): 114 to 386 s each on 16 vCPUs (AMD EPYC, Intel Xeon).", "rev-vdW-DF2 single point on a slab in our DFT code, with a search for lower electronic states, 4 runs (140 to 141 atoms): 98 to 509 s each on 16 vCPUs (AMD EPYC).", "a search for a fragment's poses with the learned potential PET-MAD (121 atoms): 96 s on 16 vCPUs (AMD EPYC).", "a search for a fragment's poses among spectators with the learned potential PET-MAD (141 atoms): 247 s on 16 vCPUs (AMD EPYC).", "r²SCAN+rVV10 single point on a slab in our DFT code, with a search for lower electronic states, 2 runs (140 to 141 atoms): 269 to 279 s each on 16 vCPUs (AMD EPYC, Intel Xeon).", "optB88-vdW single point on a slab in our DFT code, with a search for lower electronic states, 2 runs (140 to 141 atoms): 72 to 87 s each on 16 vCPUs (AMD EPYC, Intel Xeon).", "RPBE single point on a slab in our DFT code, with a search for lower electronic states, 2 runs (140 to 141 atoms): 58 to 133 s each on 16 vCPUs (AMD EPYC, Intel Xeon).", "rev-vdW-DF2 force constants of an adsorbate by finite differences in our DFT code (141 atoms): 1,028 s on 16 vCPUs (Intel Xeon)."]}